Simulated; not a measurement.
{"step": "Ru(CH2CHCHCH2)(PhEt)* + O* → Ru(PhEt)* + CH2CHCHCH2O*", "covered_by": "O*, 12 in the cell, or 7.5 a nm²", "abbreviations": {"PhEt": "ethylbenzene, C8H10"}, "face": "Ru(0001)", "about": "Part of a network of reactions for the thermal atomic layer deposition of Ru on itself. The slab was cut from the crystal at rev-vdW-DF2's lattice (a = 2.711, c = 4.276 Å), and is 6.4 Å thick, with its lowest 50% of atoms held. In rev-vdW-DF2's tests of this slab with Cl, CO and an adatom, a finer k-mesh than the energies' moved an energy of adsorption by up to 0.01 eV (0.5%), a wider cell (where the site was the same) by 0.01 eV (0.6%), and more held layers by 0.07 eV (3.3%), where the percentages are of those energies' mean size.", "method": "Plane-wave PAW DFT in our DFT code. rev-vdW-DF2 made the structures and vibrations, from starts that learned potentials proposed, and r²SCAN+rVV10, optB88-vdW and RPBE are single points on those structures. optB88-vdW is close kin to rev-vdW-DF2, so their agreement shows little. RPBE has no dispersion, so it binds large fragments too weakly, to the slab and to each other. A star marks what is adsorbed. Energies are electronic, with no zero-point energy unless they say so. PET-MAD ran with D3 dispersion. The slab is Ru100, with its lowest 50 atoms held, in a cell of 1.59 nm² by 27.5 Å, with a dipole correction. Its k-mesh is 2×2 shifted for structures and 3×3 shifted for energies, which are extrapolated from a Gaussian smearing of 0.2 eV. Each energy had a search for lower electronic states. rev-vdW-DF2's also tested for a magnet, and the other methods have spin only where it found one. In a bond or a structure the slab's atoms are marked (s) and the layer's (l), and z is from the slab's highest atom under the layer alone. Atoms count as bonded within 1.22 times the sum of their covalent radii plus 0.1 Å, and hollows of different stacking aren't told apart. Wavenumbers are with the slab held still, so by the reduced mass the stretch of a bond to one of its atoms is too low, by up to about half where that atom is much the lighter. The layer is held still too, so the stretch of a heavy atom's bond to one of its light atoms can be several times too low. The layer's copies are spectators, and whatever the equation names is added to them. Every structure has that same count, which stay whole on the slab but are arranged anew, and its energy is taken against the layer alone, as its own search arranged it, which needn't be the lowest way. What is added can squeeze the spectators into the rest of a small cell, which can cost more than on a wide face at this coverage. Only a metal atom that is added, bare or in a complex, may bond to spectators, and not if one of its ligands is their like. Any other bond to one counts as another species, and so as another step. Whether such a layer would form, or last at a process's temperature, isn't tested here. Each reactant and product is at its lowest found, in a cell of its own with the whole layer. But Ru(CH2CHCHCH2)(PhEt)* was sought by landing the free molecule, so a lower form may lie behind a barrier. A path may pass through such a form, and the values still count from the given one.", "the_layer_alone_in_rev-vdW-DF2": {"copies_by_their_bonds": {"O to 3 Ru": 12}}, "search": "The learned potential PET-MAD began 64 scans, and refined the lowest. Another search began from a low pose of Ru(CH2CHCHCH2)(PhEt)* that DFT had relaxed. DFT tried only the lowest few paths, and a lower one may exist. Moves between sites, of the spectators too, are taken to be faster than the step.", "known_errors": ["Against 15 barriers of small molecules on Ru, Rh, Ir and NiAl, derived from measurements (three are those of functionals that match molecular beams, one of them RPBE), the mean absolute error was 0.41 eV (46% of the mean size) in rev-vdW-DF2, 0.50 (55%) in r²SCAN+rVV10, 0.35 (39%) in optB88-vdW and 0.16 (18%) in RPBE. On average rev-vdW-DF2 put the 7 from the gas 0.56 eV (77%) too low, the 5 splittings on the surface 0.29 eV (31%) too low and the 3 recombinations 0.28 eV (22%) too high. In rev-vdW-DF2, 29 differences between them of over 0.2 eV (0.87 on average) were 58% off, and 86% had the right sign. So rev-vdW-DF2 missed our pass mark (0.2 eV and 25%, with differences under 50% off and 85% right in sign). RPBE met it. Trends between faces are barely tested. No measured case had a halogen, a precursor or a large ligand, or was on Mo or a silicide.", "In all 26 whole reactions that were checked against tabulated enthalpies (of metal halides, carbonyls and RuO₄), all four methods put the way from the gaseous precursor to the film too far uphill, by a mean 1.6 to 1.9 eV a molecule (47% to 57% of the mean size). Their spread doesn't show this error, and how it's shared among the steps is unknown.", "That check is of clean faces. Among spectators only two values were checked, water's binding among O on Ru and CO's barrier to burning among O on Rh (with 0.44 of a layer, against the measured 0.5), and the mean absolute error was 0.18 eV (20% of the mean size) in rev-vdW-DF2, 0.33 (37%) in r²SCAN+rVV10, 0.18 (21%) in optB88-vdW and 0.27 (30%) in RPBE. These are too few for a pass.", "A lower arrangement may exist. A fragment that is no step's reactant has seldom had such a start.", "Of 161 random states and tops on covered faces, a search twice as long from another seed found one lower by over 0.1 eV for 29 (18%), by 1.12 eV at most, and only a higher one for 25. It found one for 1 of the 2 that had none.", "In 14 random cases with no spin in the narrower cells, VASP's r²SCAN+rVV10 gave the saddles' heights over their two ends within 0.008 eV of this program's on average (1.0% of their mean size), and 0.04 eV at worst."], "outcome": "On the lowest proposed path DFT couldn't converge this step's saddle, so the barrier is only an estimate, which may be too high or too low. The top is no stationary point: DFT relaxed it with its reacting coordinates held where PET-MAD's path was highest, and with springs on any other bond within the adsorbate that was about to part. ", "in_rev-vdW-DF2": {"apart": {"Ru(CH2CHCHCH2)(PhEt)*": "Ru to 4 Ru; H to 1 Ru; C to 1 Ru (×5)", "O*": "O to 3 Ru"}, "at_the_top": {"bonds_to_the_slab_Å": {"Ru1–Ru(s)": [2.4, 2.56, 2.88, 3.08], "C2–Ru(s)": [2.14], "C5–Ru(s)": [2.25], "C7–Ru(s)": [2.32, 2.49], "H8–Ru(s)": [1.96], "C9–Ru(s)": [2.19], "O30–Ru(s)": [1.94, 2.06, 2.11]}, "own_bonds_Å": {"C2–C5": 1.53, "C5–C7": 1.43, "C7–H8": 1.15, "C7–C9": 1.45, "C12–C16": 1.54, "Ru1–C19": 2.25, "C16–C19": 1.5, "Ru1–C20": 2.23, "C19–C20": 1.44, "Ru1–C22": 2.28, "C20–C22": 1.42, "Ru1–C24": 2.25, "C22–C24": 1.42, "Ru1–C26": 2.23, "C24–C26": 1.43, "Ru1–C28": 2.27, "C19–C28": 1.42, "C26–C28": 1.42}, "bader_charge_e": -0.49, "bader_charges_e": {"Ru1": 0.31, "C2": 0.02, "C5": -0.13, "C7": -0.17, "C9": -0.14, "C12": 0.03, "C16": 0.06, "C19": -0.06, "C20": -0.09, "C22": -0.05, "C24": -0.07, "C26": -0.09, "C28": -0.07, "O30": -0.76}, "work_function_eV": {"the_layer_alone": 6.06, "with_it": 4.63}, "wavenumbers_cm-1": "191i 32 49 56 73 78 88 98 136 141 157 212 228 237 278 288 296 307 329 352 366 373 395 450 467 474 539 553 596 601 649 672 724 749 757 781 798 848 871 886 911 914 940 949 953 974 987 1010 1036 1047 1071 1072 1128 1133 1139 1181 1187 1215 1230 1255 1299 1309 1342 1359 1368 1388 1397 1413 1430 1440 1445 1457 1467 1499 2450 2941 2960 2978 2987 2988 2995 3018 3022 3064 3065 3082 3084 3094 3101 3107", "to_the_nearest_spectators_Å": ["H17–O(l) 2.27", "H4–O(l) 2.37", "H18–O(l) 2.78"]}}, "notes": ["Some of the clean face's values are from a cell of another width.", "The clean face's top is no saddle.", "The two faces' tops are bound in unlike ways, so their difference includes a change of path."], "doubts": ["Some of these results are doubtful; see the notes after them."], "notes_on_the_results": {"doubts": ["Ru(CH2CHCHCH2)(PhEt)* has a ring that lies on the surface, and holds its Ru by only one carbon, so it's well on the way to splitting.", "In rev-vdW-DF2 1 of 7 starts of Ru(CH2CHCHCH2)(PhEt)* didn't stay as they were. The lowest of those became Ru(CH2CHCHCH2)* + PhEt*, 0.00 eV below the given state, which may be short-lived.", "Ru(CH2CHCHCH2)(PhEt)* on the clean face is 0.16 eV higher in rev-vdW-DF2 in the lowest pose found with no bond past the usual limit."]}, "run_times": ["a search for a fragment's layers with the learned potential PET-MAD (137 atoms): 3,325 s on 16 vCPUs (AMD EPYC).", "anneals by molecular dynamics, and relaxations with a learned potential, and not DFT (112 atoms): 113 s on one shared H100.", "relaxations with a learned potential, and not DFT (112 atoms): 1 s on one shared H100.", "rev-vdW-DF2 relaxation of a slab in our DFT code, 4 runs (112 atoms): 83 to 99 s each on 16 vCPUs (AMD EPYC).", "rev-vdW-DF2 single point on a slab in our DFT code, with a search for lower electronic states, 4 runs (112 to 142 atoms): 66 to 1,288 s each on 16 vCPUs (AMD EPYC).", "a search for a fragment's poses with the learned potential PET-MAD (129 atoms): 1,349 s on 16 vCPUs (AMD EPYC).", "a search for a step's saddles with the learned potential PET-MAD, 3 runs (130 to 142 atoms): 5,333 to 8,178 s each on 16 vCPUs (AMD EPYC, Intel Xeon).", "a search for a fragment's poses among spectators with the learned potential PET-MAD (141 atoms): 1,886 s on 16 vCPUs (Intel Xeon).", "rev-vdW-DF2 search for a saddle and its ends in our DFT code, with the learned potential PET-MAD choosing the steps, 2 runs (142 atoms): 3,714 to 27,558 s each on 16 vCPUs (AMD EPYC, Intel Xeon).", "r²SCAN+rVV10 single point on a slab in our DFT code, with a search for lower electronic states, 2 runs (112 to 142 atoms): 411 to 1,532 s each on 16 vCPUs (AMD EPYC, Intel Xeon).", "optB88-vdW single point on a slab in our DFT code, with a search for lower electronic states, 2 runs (112 to 142 atoms): 93 to 242 s each on 16 vCPUs (AMD EPYC, Intel Xeon).", "RPBE single point on a slab in our DFT code, with a search for lower electronic states, 2 runs (112 to 142 atoms): 111 to 190 s each on 16 vCPUs (AMD EPYC, Intel Xeon).", "rev-vdW-DF2 relaxation of a held top in our DFT code, with the learned potential PET-MAD choosing the steps (142 atoms): 688 s on 16 vCPUs (Intel Xeon).", "rev-vdW-DF2 force constants of an adsorbate by finite differences in our DFT code, 5 runs (142 atoms): 1,517 to 2,440 s each on 16 vCPUs (AMD EPYC, Intel Xeon)."]}